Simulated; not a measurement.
{"formula": "Sr3LaCr2Mo2O12", "space_group": "Pm", "property": "refractive index and optical absorption", "method": {"name": "r²SCAN+U by independent particles, moved to HSE06's gap, without excitons, local fields, phonons or spin–orbit coupling", "program": "dft", "known_error": "We have no test on magnets, and in our tests on 54 other crystals with direct gaps over 1.2 eV, it missed the refractive index measured below the gap by 3% on average."}, "notes": ["Those differ slightly, which adds to the error of any difference between the runs, and can by itself fail a check.", "In a magnet one shift for all transitions is crude, and those within an ion's own shell, which colour many such crystals, are missing. r²SCAN+U misplaces the f levels of La, so the transitions from or to them are unreliable.", "The onsets share the error of HSE06's gap. In our tests on 44 magnetic insulators of 3d metals, HSE06 missed the measured gap, mostly an edge of absorption, by 0.7 eV on average, and was usually too wide.", "Coordinates of k are in the reciprocal axes of the conventional cell.", "The remaining notes are on the crystal's structure and ground state.", "The gap in r²SCAN+U may be too narrow, but a U on Mo or W can also open a gap in a crystal that is really a metal.", "r²SCAN+U can choose the wrong magnetic order, or give one to a crystal that really has none."], "caution": "Some of these results are doubtful; see the notes after them.", "structure": {"cell": {"a": 5.616, "b": 5.566, "c": 7.787, "beta": 90.37}, "sites": [["Sr", "1a", 0, 0, 0], ["Sr", "1a", 0.0051, 0, 0.497], ["Sr", "1b", 0.4949, 0.5, 0.499], ["La", "1b", 0.5036, 0.5, 0.0006], ["Cr", "1a", 0.5002, 0, 0.2483], ["Cr", "1b", 1.0001, 0.5, 0.7491], ["Mo", "1a", 0.4987, 0, 0.7469], ["Mo", "1b", 1.0013, 0.5, 0.2511], ["O", "1a", 0.4535, 0, 0.994], ["O", "1a", 0.5491, 0, 0.5062], ["O", "1b", 0.0713, 0.5, 0.9954], ["O", "1b", 0.9412, 0.5, 0.5038], ["O", "2c", 0.251, 0.2509, 0.7239], ["O", "2c", 0.2564, 0.249, 0.2719], ["O", "2c", 0.7419, 0.2516, 0.2174], ["O", "2c", 0.7448, 0.2557, 0.7851]], "relaxed_in": "r²SCAN+U (U = 1 eV on Cr and 2.7 eV on Mo)", "starting_structure": "a calculated one from the Materials Project"}, "values": {"refractive_index_at_long_wavelengths": 2.53, "electronic_permittivity": 6.39, "refractive_index_at_589_nm": 2.17, "refractive_index_at_589_nm_by_polarisation": {"at 14° from c": 2.14, "along b": 2.18, "at 14° from a": 2.19}, "birefringence_at_long_wavelengths": 0.106, "birefringence_at_589_nm": 0.054, "abbe_number": null, "onset_of_direct_absorption_at_1_per_μm_eV": 1.22, "onset_above_band_gap_eV": 0.55, "onset_of_direct_absorption_at_10_per_μm_eV": 1.37, "direct_absorption_at_589_nm_per_μm": 1.1, "efficiency_of_an_ideal_solar_cell_0.5_μm_thick_by_direct_absorption_percent": 11.3}, "ground_state": {"method": "r²SCAN+U", "program": "dft", "energy_above_hull_meV_per_atom": 15, "magnetic_order": "ferrimagnetic"}, "notes_on_the_results": {"notes": ["Every transition is moved up by 0.21 eV, which makes the least direct gap 1.13 eV, as in HSE06. The band gap in HSE06 is 0.67 eV, and without phonons nothing is absorbed between the two.", "The transition across r²SCAN+U's least direct gap, at the zone-boundary point k = (0.5, 0.5, 0), is forbidden or nearly so: its Kane energy 2|p|²/m is under 0.01 eV. No transition at that point up to 3.0 eV higher has a mean Kane energy of 1 eV.", "The polarisations' onsets lie close together: their spread, from where one reaches 1 per μm to where all do, is 0.04 eV.", "Up to 8 eV, the mean ε₂, smoothed, has peaks of 5.6 at 1.5 eV, 4.3 at 4.4 eV and 5.2 at 6.2 eV.", "Light of 589 nm lies above the direct gap, so the index there is the real part of a complex one, which we haven't tested and which can change fast with the wavelength. The mean index rises by 0.4148 from 656 to 486 nm, for an Abbe number of 2.8, which doesn't count, since the crystal absorbs at or near those wavelengths.", "Sunlight (AM1.5G) offers 61.1 mA/cm² above the band gap of 0.67 eV, of which a film 500 nm thick on a mirror, with no reflection at its front, absorbs 32.4 by direct transitions. With only the radiative loss of a perfect absorber with that gap, a film's efficiency would be 11.3%.", "HSE06 can hold up moments and open a false gap in a compound of a 4d or 5d metal that is really a metal, as many ruthenates and molybdates are."]}, "run_times": {"this_property": ["HSE06 single point with band energies (20 atoms, 36 k-points, bands at 10 k-points, spin-polarised): 2.5 min on 16 vCPUs (AMD EPYC).", "PBEsol+U single point, 2 runs (20 atoms, 12 k-points, spin-polarised): 15 to 16 s each on 4 vCPUs (AMD EPYC).", "PBEsol+U search for the lowest filling of the orbitals (20 atoms, 12 k-points, spin-polarised, light settings): 1.9 min on 4 vCPUs (AMD EPYC).", "HSE06 single point with band energies (20 atoms, 36 k-points, bands at 10 k-points, spin-polarised): 8.0 min on 16 vCPUs (AMD EPYC).", "r²SCAN+U single point with independent-particle optics, 2 runs (20 atoms, 150 k-points, spin-polarised): 1.9 min (1 k-point for the optics, 73 empty bands) and 19 min (102 empty bands) on 16 vCPUs (AMD EPYC).", "Together these used 8.4 vCPU-hours."]}}